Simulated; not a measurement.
{"kind": "a ferroelectric domain wall in a random alloy", "material": "Al₀.₈₃₃Sc₀.₁₆₇N", "phase": "wurtzite (P6₃mc), whose non-polar parent has flat hexagonal layers. That phase is assumed, and needn't be the stable one, nor switch in practice", "condition": "on its own relaxed lattice", "wall": "180° wall on (21-30), an IDB* with a kink every 2½ cells, whose step moves those kinks", "method": "Plane-wave PAW DFT at 0 K, with no applied field and no zero-point energy, in the DFT code, whose builds are named with the runs below. The main method is r²SCAN+rVV10, on whose forces the structures were relaxed. The periodic cell has 216 sites and two walls, and is 28 Å long. It holds one random arrangement (number 1), with the guests spread evenly over the planes, and its lattice is the single domain's, relaxed in the host's shape. The wall's energy is the mean of four walls, from two cells in which the domains have changed places, so that the alloy's local preference for either domain cancels. One wall was then put at four places, 1.0 Å apart, which climbing elastic bands join. The learned potential PET-MAD proposed starts and steps. It relaxed 6 shaken copies of each single domain, 11 of each place of the wall and several starting paths for each band, and DFT tried the lowest. A copy of a single domain in which a row had reversed wasn't counted, though in a rich alloy one can be lower. The values in r²SCAN, PBEsol, LDA and HSE06 are single points on the main method's structures, stretched as each one's lattice of the pure host is, which tend to agree better than separate relaxations would. In a rich alloy the pure host's stretch leaves the other methods under stress. The DFT code's energies are on a shifted 2×2×1 k-mesh, at a cutoff of 540 eV (510 in HSE06). Its search for lower electronic states was on for each of those points, which were closed shells, without spin. Each step reverses only two columns, so its barrier goes by the few cations in those, and no mean is given.", "numerical_checks": "One arrangement in a small cell is only a sample. Along one series of AlScN the wall's energy strayed from a smooth trend by up to about 20%. Barriers hold only for the cell that is named, since in AlN eight lone defects' effects on one changed by 100% of their mean size, on average, in a cell of twice the area.", "series": ["The 180° wall on (21-30), an IDB* with a kink every 2½ cells, whose step moves those kinks, in AlN alloyed with Sc, in arrangement 1, changing the share of its Al that is replaced", "The 180° wall on (21-30), an IDB* with a kink every 2½ cells, whose step moves those kinks, in AlN with about 17% of its Al replaced, in arrangement 1, changing the guests"], "lab_check": "No measured barrier or binding energy was found, nor any directly measured wall energy, so those are unchecked. The main method met five of six marks on walls' structure and gap, which were set beforehand. At GaN's (10-10) wall one domain's Ga layers lie 7.5 pm along c from the other's N layers, against a measured 8 ± 1 (7% less), and the wall expands by 4.7 pm, against 0 ± 4, which is the miss (1.7% of the planes' spacing; Labat et al., doi:10.1021/acsnano.5b03857). That plane is lower than (11-20), as is seen. The gap there is unchanged within 0.4%, where luminescence suggests a fall of 0.55% (arXiv:1607.04036). That met its mark only barely, so small changes of a gap shouldn't be trusted. In GaN with 31% Sc, the steps between facing columns are 2% larger for the metals, and 15% smaller for N, than those imaged in a film that its authors modelled at that share (arXiv:2312.08645).", "wall_energy_mJ_per_m2": {"r²SCAN+rVV10": 241, "r²SCAN": 230, "PBEsol": 228, "LDA": 240, "HSE06": 229}, "agreement": "The methods agree on the sign of the wall's energy, and span 5% of the largest value.", "frame": "The wall lies in the xy plane, with the domain A above it and B below, and a step moves it upwards, so that B grows. From the non-polar parent, A's cations are shifted against its anions towards +x, and B's towards −x, and at a 90° wall both towards +z as well. A row is a line of atoms along x.", "steps": [{"band": 1, "cations_in_the_rows_that_reverse": {"Al": 3, "Sc": 1}, "barrier_upwards_and_downwards_eV": {"r²SCAN+rVV10": [0.808, 0.651], "r²SCAN": [0.816, 0.664], "PBEsol": [0.736, 0.607], "LDA": [0.76, 0.627], "HSE06": [0.801, 0.651]}}, {"band": 2, "cations_in_the_rows_that_reverse": {"Al": 3, "Sc": 1}, "barrier_upwards_and_downwards_eV": {"r²SCAN+rVV10": [0.729, 0.922], "r²SCAN": [0.744, 0.932], "PBEsol": [0.663, 0.837], "LDA": [0.678, 0.861], "HSE06": [0.732, 0.921]}}, {"band": 3, "cations_in_the_rows_that_reverse": {"Al": 3, "Sc": 1}, "barrier_upwards_and_downwards_eV": {"r²SCAN+rVV10": [0.709, 0.685], "r²SCAN": [0.699, 0.681], "PBEsol": [0.648, 0.611], "LDA": [0.684, 0.642], "HSE06": [0.674, 0.654]}}], "in_r²SCAN+rVV10": {"lattice_Å": {"a": 3.178, "c": 5.009}, "shift_between_the_domains_as_a_share_of_the_pure_host's": 0.97, "wall's_area_in_the_cell_Å2": 84.2, "pure_host's_wall_energy_mJ_per_m2": 292, "bonds_and_charges": {"about": "An ion's neighbours are the counter-ions within 1.27 times the mean of its three shortest bonds.", "in_a_single_domain": {"Al": {"ions_by_number_of_neighbours": {"4": 90}, "shortest_mean_longest_bond_Å": [1.847, 1.901, 1.975], "least_and_most_Bader_charge": [2.49, 2.5]}, "N": {"least_and_most_Bader_charge": [-2.5, -1.98]}, "Sc": {"ions_by_number_of_neighbours": {"4": 18}, "shortest_mean_longest_bond_Å": [2.021, 2.057, 2.106], "least_and_most_Bader_charge": [1.87, 1.89]}}, "within_2.9_Å_of_the_walls": {"Al": {"ions_by_number_of_neighbours": {"4": 40}, "shortest_mean_longest_bond_Å": [1.83, 1.896, 2.001], "least_and_most_Bader_charge": [2.49, 2.5]}, "N": {"least_and_most_Bader_charge": [-2.5, -2.0]}, "Sc": {"ions_by_number_of_neighbours": {"4": 8}, "shortest_mean_longest_bond_Å": [2.002, 2.054, 2.143], "least_and_most_Bader_charge": [1.86, 1.89]}}}}, "gap_on_the_k-mesh,_which_misses_Γ,_in_a_single_domain_and_with_the_walls_eV": {"r²SCAN+rVV10": [4.44, 4.35], "HSE06": [5.39, 5.29]}, "structure_in_r²SCAN+rVV10": {"about": "The atoms within 2.9 Å of the plane where the domains were joined, in Å.", "cell": [[10.018, 0.0, 0.0], [0.0, 8.407, 0.0], [0.084, 2.913, 28.139]], "atoms": ["Al -0.410 2.412 -2.793", "N 2.652 2.388 -2.867", "Al 4.562 2.483 -2.860", "N 7.721 2.434 -2.826", "Al 2.066 4.136 -2.489", "N 0.168 4.201 -2.459", "Al 7.084 4.185 -2.427", "N 5.183 4.206 -2.398", "Al -0.503 7.825 -1.747", "N 2.701 7.928 -1.835", "Sc 4.745 7.780 -1.811", "N 7.561 7.809 -1.750", "Al 2.102 1.223 -1.488", "N 0.158 1.191 -1.442", "Al 7.096 1.255 -1.511", "N 5.212 1.310 -1.614", "Al -0.415 4.825 -0.757", "N 2.659 4.623 -0.785", "Al 4.572 4.761 -0.703", "N 7.679 4.804 -0.751", "Sc 2.204 6.584 -0.404", "N 0.077 6.615 -0.422", "Al 7.065 6.520 -0.396", "N 5.093 6.487 -0.252", "Al 0.304 1.797 0.361", "N 2.295 1.749 0.360", "Sc 5.088 1.807 0.361", "N 7.193 1.886 0.247", "Al 2.729 3.534 0.747", "N -0.299 3.549 0.671", "Al 7.782 3.579 0.697", "N 4.630 3.708 0.841", "Al 0.222 7.214 1.377", "N 2.120 7.285 1.500", "Al 5.285 7.111 1.516", "N 7.187 7.058 1.372", "Al 2.759 0.575 1.825", "N -0.214 0.614 1.741", "Sc 7.722 0.586 1.724", "N 4.678 0.449 1.904", "Al 0.225 4.133 2.387", "N 2.101 4.015 2.439", "Al 5.314 4.174 2.506", "N 7.218 4.140 2.445", "Sc 2.741 5.938 2.866", "N -0.337 5.925 2.617", "Al 7.774 5.942 2.727", "N 4.809 5.945 2.894"]}, "run_times": ["r²SCAN+rVV10 relaxation of the unit cell, with starts or steps proposed by the learned potential PET-MAD, and its Berry phases (4 atoms): 26 s on 8 vCPUs (AMD EPYC).", "r²SCAN+rVV10 relaxations and elastic bands of a clean wall in the DFT code, with starts or steps proposed by the learned potential PET-MAD (108 atoms): 710 s on 8 vCPUs (AMD EPYC).", "r²SCAN+rVV10 single points, with a search for lower electronic states (108 atoms): 142 s on 8 vCPUs (AMD EPYC).", "r²SCAN+rVV10 relaxations of the alloy's two single domains, in the DFT code, with starts or steps proposed by the learned potential PET-MAD (216 atoms): 336 s on 8 vCPUs (AMD EPYC).", "r²SCAN+rVV10 relaxations of the alloy with the wall at one place, in the DFT code, with starts or steps proposed by the learned potential PET-MAD, 5 runs (216 atoms): 175 to 238 s each on 8 vCPUs (AMD EPYC).", "r²SCAN+rVV10 elastic bands of one step of the wall, in the DFT code, with starts or steps proposed by the learned potential PET-MAD, 3 runs (216 atoms): 1,039 to 2,112 s each on 8 vCPUs (AMD EPYC).", "r²SCAN+rVV10 single points, with a search for lower electronic states (216 atoms): 962 s on 16 vCPUs (AMD EPYC).", "r²SCAN relaxation of the unit cell, with starts or steps proposed by the learned potential PET-MAD, and its Berry phases (4 atoms): 22 s on 8 vCPUs (AMD EPYC).", "r²SCAN single points, with a search for lower electronic states (216 atoms): 787 s on 16 vCPUs (AMD EPYC).", "PBEsol relaxation of the unit cell, with starts or steps proposed by the learned potential PET-MAD, and its Berry phases (4 atoms): 20 s on 8 vCPUs (AMD EPYC).", "PBEsol single points, with a search for lower electronic states (216 atoms): 497 s on 16 vCPUs (Intel Xeon).", "LDA relaxation of the unit cell, with starts or steps proposed by the learned potential PET-MAD, and its Berry phases (4 atoms): 17 s on 8 vCPUs (AMD EPYC).", "LDA single points, with a search for lower electronic states (216 atoms): 208 s on 16 vCPUs (AMD EPYC).", "HSE06 relaxation of the unit cell, with starts or steps proposed by the learned potential PET-MAD (4 atoms): 19 s on 8 vCPUs (AMD EPYC).", "HSE06 single points, with a search for lower electronic states (216 atoms): 126 s on one H200."]}